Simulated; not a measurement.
{"series": "On CuCl₂(001), one Cu atom takes one Br after another", "what_changes": "their number", "about": "These values are gathered from the members' own records, and the series may have further members that aren't given here. A pair of members is compared in the methods that have both. The methods disagree on it if two put it in opposite orders, each by more than any stated margin, and it's otherwise too close to tell if one is within that margin. Signs are counted likewise. A percentage is null where the mean size is within the margin. Agreement between methods doesn't show that they're right.", "quantities": [{"quantity": "the energy to take up the last ligand from its acid, in eV", "methods_and_checks": ["A model of a step in thermal atomic layer etching. Materials and reagents are varied systematically, so this pair needn't be a known or workable etch. Each value is the energy of its equation's right side less the left, so a large positive one is a very unfavourable step. What isn't in square brackets is a gas. Each gas is the one written molecule, though some would condense or form dimers, as those of Al and Ga do strongly. Plane-wave PAW DFT, with no zero-point terms. Learned potentials proposed the structures, r²SCAN+rVV10 converged them, and any other method is a single point on those. RPBE has no dispersion term, so can put a state that dispersion binds, as it does a large adsorbed molecule, far too high. This sort missed our check against the temperatures at which chlorosilanes and TiCl₄ begin to etch fluoride powders, which tests only an order. Over 17 cases, the energy of an atom's whole removal from one flat face in r²SCAN+rVV10 put 28 of 38 like pairs (74%) in the measured order, where the mark was 75% and chance gives 50%. Those cases rest on seven slabs, and no other ligand or sort of surface was tested. With two or more ligands on the atom, one search alone can miss a far lower form. "], "members": [{"member": "1", "note": "[surface] + HBr → [Cu with 1 Br] + HCl. RPBE and rev-vdW-DF2 are less sure here.", "r²SCAN+rVV10": -0.14, "HSE06-D3(BJ)": -0.19, "rev-vdW-DF2": -0.16, "RPBE": -0.08}, {"member": "2", "note": "[Cu with 1 Br] + HBr → [Cu with 2 Br] + HCl. With 2 Br, 1 Br lies under the surface, and no way there was calculated. So that state's energy isn't that of binding on top. RPBE and rev-vdW-DF2 are less sure here.", "r²SCAN+rVV10": -0.14, "HSE06-D3(BJ)": -0.2, "rev-vdW-DF2": -0.15, "RPBE": -0.11}], "agreement": {"margin": 0.03, "all methods but RPBE": {"on_each_member's_sign": {"agree": 2, "disagree": 0}, "on_each_pair's_order": {"agree": 0, "disagree": 0, "too_close_to_tell": 1}}, "all methods": {"on_each_member's_sign": {"agree": 2, "disagree": 0}, "on_each_pair's_order": {"agree": 0, "disagree": 0, "too_close_to_tell": 1}}, "HSE06-D3(BJ) against r²SCAN+rVV10": {"on_each_member's_sign": {"agree": 2, "disagree": 0}, "on_each_pair's_order": {"agree": 0, "disagree": 0, "too_close_to_tell": 1}, "mean_difference": -0.055, "mean_absolute_difference_as_percent_of_the_mean_size": 39.3, "mean_absolute_difference_in_changes_between_members_as_percent_of_their_mean_size": null}, "rev-vdW-DF2 against r²SCAN+rVV10": {"on_each_member's_sign": {"agree": 2, "disagree": 0}, "on_each_pair's_order": {"agree": 0, "disagree": 0, "too_close_to_tell": 1}, "mean_difference": -0.015, "mean_absolute_difference_as_percent_of_the_mean_size": 10.7, "mean_absolute_difference_in_changes_between_members_as_percent_of_their_mean_size": null}, "RPBE against r²SCAN+rVV10": {"on_each_member's_sign": {"agree": 2, "disagree": 0}, "on_each_pair's_order": {"agree": 0, "disagree": 0, "too_close_to_tell": 1}, "mean_difference": 0.045, "mean_absolute_difference_as_percent_of_the_mean_size": 32.1, "mean_absolute_difference_in_changes_between_members_as_percent_of_their_mean_size": null}}}, {"quantity": "the energy for the atom to leave with its ligands, in eV", "methods_and_checks": ["A model of a step in thermal atomic layer etching. Materials and reagents are varied systematically, so this pair needn't be a known or workable etch. Each value is the energy of its equation's right side less the left, so a large positive one is a very unfavourable step. What isn't in square brackets is a gas. Each gas is the one written molecule, though some would condense or form dimers, as those of Al and Ga do strongly. Plane-wave PAW DFT, with no zero-point terms. Learned potentials proposed the structures, r²SCAN+rVV10 converged them, and any other method is a single point on those. RPBE has no dispersion term, so can put a state that dispersion binds, as it does a large adsorbed molecule, far too high. This sort missed our check against the temperatures at which chlorosilanes and TiCl₄ begin to etch fluoride powders, which tests only an order. Over 17 cases, the energy of an atom's whole removal from one flat face in r²SCAN+rVV10 put 28 of 38 like pairs (74%) in the measured order, where the mark was 75% and chance gives 50%. Those cases rest on seven slabs, and no other ligand or sort of surface was tested. With two or more ligands on the atom, one search alone can miss a far lower form. "], "members": [{"member": "1", "note": "[Cu with 1 Br] → [vacancy] + CuClBr. HSE06-D3(BJ), RPBE and rev-vdW-DF2 are less sure here.", "r²SCAN+rVV10": 3.5, "HSE06-D3(BJ)": 3.68, "rev-vdW-DF2": 2.72, "RPBE": 1.11}, {"member": "2", "note": "[Cu with 2 Br] → [vacancy] + CuBr₂. With 2 Br, 1 Br lies under the surface, and no way there was calculated. So that state's energy isn't that of binding on top. HSE06-D3(BJ), RPBE and rev-vdW-DF2 are less sure here.", "r²SCAN+rVV10": 3.41, "HSE06-D3(BJ)": 3.65, "rev-vdW-DF2": 2.64, "RPBE": 0.99}], "agreement": {"margin": 0.03, "all methods but RPBE": {"on_each_member's_sign": {"agree": 2, "disagree": 0}, "on_each_pair's_order": {"agree": 0, "disagree": 0, "too_close_to_tell": 1}}, "all methods": {"on_each_member's_sign": {"agree": 2, "disagree": 0}, "on_each_pair's_order": {"agree": 0, "disagree": 0, "too_close_to_tell": 1}}, "HSE06-D3(BJ) against r²SCAN+rVV10": {"on_each_member's_sign": {"agree": 2, "disagree": 0}, "on_each_pair's_order": {"agree": 0, "disagree": 0, "too_close_to_tell": 1}, "mean_difference": 0.21, "mean_absolute_difference_as_percent_of_the_mean_size": 6.1, "mean_absolute_difference_in_changes_between_members_as_percent_of_their_mean_size": 66.7}, "rev-vdW-DF2 against r²SCAN+rVV10": {"on_each_member's_sign": {"agree": 2, "disagree": 0}, "on_each_pair's_order": {"agree": 1, "disagree": 0}, "mean_difference": -0.775, "mean_absolute_difference_as_percent_of_the_mean_size": 22.4, "mean_absolute_difference_in_changes_between_members_as_percent_of_their_mean_size": 11.1}, "RPBE against r²SCAN+rVV10": {"on_each_member's_sign": {"agree": 2, "disagree": 0}, "on_each_pair's_order": {"agree": 1, "disagree": 0}, "mean_difference": -2.4, "mean_absolute_difference_as_percent_of_the_mean_size": 69.6, "mean_absolute_difference_in_changes_between_members_as_percent_of_their_mean_size": 33.3}}}, {"quantity": "the energy of the whole removal from this site, in eV", "methods_and_checks": ["A model of a step in thermal atomic layer etching. Materials and reagents are varied systematically, so this pair needn't be a known or workable etch. Each value is the energy of its equation's right side less the left, so a large positive one is a very unfavourable step. What isn't in square brackets is a gas. Each gas is the one written molecule, though some would condense or form dimers, as those of Al and Ga do strongly. Plane-wave PAW DFT, with no zero-point terms. Learned potentials proposed the structures, r²SCAN+rVV10 converged them, and any other method is a single point on those. RPBE has no dispersion term, so can put a state that dispersion binds, as it does a large adsorbed molecule, far too high. This sort missed our check against the temperatures at which chlorosilanes and TiCl₄ begin to etch fluoride powders, which tests only an order. Over 17 cases, the energy of an atom's whole removal from one flat face in r²SCAN+rVV10 put 28 of 38 like pairs (74%) in the measured order, where the mark was 75% and chance gives 50%. Those cases rest on seven slabs, and no other ligand or sort of surface was tested. With two or more ligands on the atom, one search alone can miss a far lower form. "], "members": [{"member": "1", "note": "[surface] + HBr → [vacancy] + CuClBr + HCl. HSE06-D3(BJ), RPBE and rev-vdW-DF2 are less sure here.", "r²SCAN+rVV10": 3.35, "HSE06-D3(BJ)": 3.49, "rev-vdW-DF2": 2.56, "RPBE": 1.03}, {"member": "2", "note": "[surface] + 2 HBr → [vacancy] + CuBr₂ + 2 HCl. HSE06-D3(BJ), RPBE and rev-vdW-DF2 are less sure here.", "r²SCAN+rVV10": 3.14, "HSE06-D3(BJ)": 3.26, "rev-vdW-DF2": 2.34, "RPBE": 0.8}], "agreement": {"margin": 0.03, "all methods but RPBE": {"on_each_member's_sign": {"agree": 2, "disagree": 0}, "on_each_pair's_order": {"agree": 1, "disagree": 0}}, "all methods": {"on_each_member's_sign": {"agree": 2, "disagree": 0}, "on_each_pair's_order": {"agree": 1, "disagree": 0}}, "HSE06-D3(BJ) against r²SCAN+rVV10": {"on_each_member's_sign": {"agree": 2, "disagree": 0}, "on_each_pair's_order": {"agree": 1, "disagree": 0}, "mean_difference": 0.13, "mean_absolute_difference_as_percent_of_the_mean_size": 4.0, "mean_absolute_difference_in_changes_between_members_as_percent_of_their_mean_size": 9.5}, "rev-vdW-DF2 against r²SCAN+rVV10": {"on_each_member's_sign": {"agree": 2, "disagree": 0}, "on_each_pair's_order": {"agree": 1, "disagree": 0}, "mean_difference": -0.795, "mean_absolute_difference_as_percent_of_the_mean_size": 24.5, "mean_absolute_difference_in_changes_between_members_as_percent_of_their_mean_size": 4.8}, "RPBE against r²SCAN+rVV10": {"on_each_member's_sign": {"agree": 2, "disagree": 0}, "on_each_pair's_order": {"agree": 1, "disagree": 0}, "mean_difference": -2.33, "mean_absolute_difference_as_percent_of_the_mean_size": 71.8, "mean_absolute_difference_in_changes_between_members_as_percent_of_their_mean_size": 9.5}}}, {"quantity": "the energy of the whole removal from the bulk crystal, in eV", "methods_and_checks": ["A model of a step in thermal atomic layer etching. Materials and reagents are varied systematically, so this pair needn't be a known or workable etch. Each value is the energy of its equation's right side less the left, so a large positive one is a very unfavourable step. What isn't in square brackets is a gas. Each gas is the one written molecule, though some would condense or form dimers, as those of Al and Ga do strongly. Plane-wave PAW DFT, with no zero-point terms. Learned potentials proposed the structures, r²SCAN+rVV10 converged them, and any other method is a single point on those. RPBE has no dispersion term, so can put a state that dispersion binds, as it does a large adsorbed molecule, far too high. This sort missed our check against the temperatures at which chlorosilanes and TiCl₄ begin to etch fluoride powders, which tests only an order. Over 17 cases, the energy of an atom's whole removal from one flat face in r²SCAN+rVV10 put 28 of 38 like pairs (74%) in the measured order, where the mark was 75% and chance gives 50%. Those cases rest on seven slabs, and no other ligand or sort of surface was tested. With two or more ligands on the atom, one search alone can miss a far lower form. "], "members": [{"member": "1", "note": "[Cu's share of the crystal] + HBr → CuClBr + HCl. rev-vdW-DF2 is less sure here.", "r²SCAN+rVV10": 1.8, "HSE06-D3(BJ)": 1.89, "rev-vdW-DF2": 1.34, "RPBE": 0.3}, {"member": "2", "note": "[Cu's share of the crystal] + 2 HBr → CuBr₂ + 2 HCl. rev-vdW-DF2 is less sure here.", "r²SCAN+rVV10": 1.58, "HSE06-D3(BJ)": 1.66, "rev-vdW-DF2": 1.11, "RPBE": 0.07}], "agreement": {"margin": 0.03, "all methods but RPBE": {"on_each_member's_sign": {"agree": 2, "disagree": 0}, "on_each_pair's_order": {"agree": 1, "disagree": 0}}, "all methods": {"on_each_member's_sign": {"agree": 2, "disagree": 0}, "on_each_pair's_order": {"agree": 1, "disagree": 0}}, "HSE06-D3(BJ) against r²SCAN+rVV10": {"on_each_member's_sign": {"agree": 2, "disagree": 0}, "on_each_pair's_order": {"agree": 1, "disagree": 0}, "mean_difference": 0.085, "mean_absolute_difference_as_percent_of_the_mean_size": 5.0, "mean_absolute_difference_in_changes_between_members_as_percent_of_their_mean_size": 4.5}, "rev-vdW-DF2 against r²SCAN+rVV10": {"on_each_member's_sign": {"agree": 2, "disagree": 0}, "on_each_pair's_order": {"agree": 1, "disagree": 0}, "mean_difference": -0.465, "mean_absolute_difference_as_percent_of_the_mean_size": 27.5, "mean_absolute_difference_in_changes_between_members_as_percent_of_their_mean_size": 4.5}, "RPBE against r²SCAN+rVV10": {"on_each_member's_sign": {"agree": 2, "disagree": 0}, "on_each_pair's_order": {"agree": 1, "disagree": 0}, "mean_difference": -1.5, "mean_absolute_difference_as_percent_of_the_mean_size": 89.1, "mean_absolute_difference_in_changes_between_members_as_percent_of_their_mean_size": 4.5}}}]}